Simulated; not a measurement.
{"formula": "K3TbGe3O8(OH)2", "space_group": "Pnma", "property": "Bader charges", "method": {"name": "r²SCAN, with Bader's analysis of the density", "program": "our DFT code", "known_error": "In our tests on ten compounds of lanthanides with 4f in the core, our DFT code's charge on the lanthanide was 0.03 to 0.08 e higher than VASP's, and no other element's differed by more."}, "notes": ["A Bader charge is not an oxidation state: in a salt it's usually smaller, and in an alloy it also counts how the atoms share the space.", "Our own script averages the atoms' charges, and gives any maximum of the density on a bond between two like atoms of a non-metal or metalloid to those atoms.", "The remaining notes are on the crystal's structure and ground state.", "Tb is calculated as trivalent, with its 4f electrons held in the core, so their moment and levels are left out. Its PAW file is pslibrary's, regenerated with an added f projector that was set by agreement with VASP.", "Tb's filled 4f level can really lie above the anions' bands, and narrow the gap greatly.", "The gap in r²SCAN is usually too narrow, unless a real 4f level lies inside it."], "structure": {"cell": {"a": 13.702, "b": 13.609, "c": 6.052}, "sites": [["K", "4c", 0.1292, 0.25, 0.0802], ["K", "8d", 0.1324, 0.0177, 0.4134], ["Tb", "4c", 0.4581, 0.25, 0.9147], ["Ge", "4c", 0.2447, 0.25, 0.5891], ["Ge", "8d", 0.0992, 0.599, 0.9112], ["O", "4c", 0.1198, 0.25, 0.5782], ["O", "4c", 0.2968, 0.25, 0.8465], ["O", "8d", 0.0324, 0.6298, 0.1448], ["O", "8d", 0.04, 0.6269, 0.6677], ["O", "8d", 0.131, 0.029, 0.9147], ["O", "8d", 0.2195, 0.6473, 0.9228], ["H", "8d", 0.0711, 0.0687, 0.8832]], "relaxed_in": "r²SCAN", "starting_structure": "a calculated one from the Materials Project"}, "values": {"mean_charges_e": {"K": 0.88, "Tb": 2.27, "Ge": 2.43, "O": -1.35, "H": 0.62}, "mean_basin_volumes_Å3": {"K": 20.6, "Tb": 14.1, "Ge": 8.1, "O": 17.8, "H": 1.5}}, "ground_state": {"method": "r²SCAN", "program": "our DFT code", "energy_above_hull_meV_per_atom": 0, "magnetic_order_without_4f_moments": "none"}, "run_times": {"this_property": ["Our DFT code, r²SCAN single point with Bader charges (76 atoms, 32 k-points): 65 s on 16 vCPUs (Intel Xeon)."]}}